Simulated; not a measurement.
{"material": "amorphous B₂Hf₂O₇ on InAs", "family": "amorphous insulators on silicon, germanium and other cubic channels", "design": {"channel": "InAs", "host": "B", "guest": "Hf", "share": 0.5, "nitrogen": 0}, "what": "one periodic stack of amorphous B₂Hf₂O₇ and InAs(001), with two interfaces", "formula": "Hf30In48As40B30O117", "method": "A stack is periodic, with two abrupt interfaces on InAs(001), and has no native oxide, interlayer, hydrogen or fixed charge. Both of the channel's faces end in In. The insulator has just enough extra anions to take the electrons of the faces' cut bonds. The insulator was melted and quenched between the faces by the learned potential PET-MAD, with every mass set to 25 u, under restraints that keep the channel whole, its back bonds free of anions, the anions apart and the film unpolarised. Then r²SCAN relaxed it for up to about eight steps at one k-point, with the channel's inner planes held, and lined up the two sides by the potentials at their atoms. The insulator's edges are medians over 6 cells of the glass alone, which PET-MAD quenched and r²SCAN relaxed. They are from PBE0 with 1/ε∞ of exact exchange, in one snapshot of PET-MAD's zero-point and 300 K vibrations. The channel's edges are HSE06's at r²SCAN's lattice, with the valence edge raised as spin–orbit coupling raises r²SCAN's. The code is our DFT code, but for the channel's lattice and spin–orbit shift and the glass's ε∞, which are VASP's.", "check_against_measurements": {"summary": "This method failed its check, against internal photoemission from one group on 12 channels and photoemission from seven groups on silicon. Between channels, a change in the insulator's conduction edge over the channel's valence edge was 0.68 eV off (root mean square), where 0.5 was allowed and predicting no change gives 0.70. A change of insulator was 0.69 eV off for electrons, against 0.64, and 0.87 for holes, against 0.92. Without silica, both were about twice as far off as predicting no change. Against internal photoemission, the conduction edges of insulators other than silica lay 0.5 eV too low on silicon, on average, and 0.5 eV too high on germanium. Barriers for holes were 0.7 eV too high on average, and Al₂O₃'s and HfO₂'s on silicon 0.9 to 2.3 eV too high. Nine of the alloy channels weren't compared, SiGe among them. The channel's gap, which the barrier for electrons subtracts, is unchecked, as are the density, the permittivity and the bonds.", "properties": {}}, "caveats": ["The potential feels no long-range field, and it sets where the ions near the interface end up, and so the interface's dipole. Melting eight pairs again in r²SCAN moved their mean barriers by up to 0.7 eV, and the standard errors leave that out.", "A stack has a gap if r²SCAN gives it over 0.3 eV at its one k-point. The others are averaged in, and the mean is unsound if they are the majority.", "By our own rule, a cell is partly crystallised if its cations' strongest Bragg peak is over half a perfect crystal's. Glassy ones have 0.15 to 0.4 of it, and some lie between.", "The hybrid's gaps of these glasses can miss those of real films by about 2 eV either way. Silica's is 9.9 eV against a measured 8.9 (Afanas'ev and Stesmans, 2000)."], "this_stack": {"electron_barrier_ev": 3.664, "hole_barrier_ev": 3.423, "r2scan_gap_at_one_k_point_ev": 1.288}, "mean_of_all_stacks": {"electron_barrier_ev": 4.048, "hole_barrier_ev": 3.04, "percent_with_a_gap": 100.0}, "partly_crystallised": false, "strongest_bragg_peak_of_the_cations": 0.134, "mean_atom_of_the_channel_faces": {"bonds_to_insulator_anions": 2.562, "bonds_to_insulator_cations": 0.0, "bonds_along_the_face": 0.0, "share_with_under_four_bonds": 0.062}, "largest_force_left_ev_angstrom": 0.071, "quench_ps": 14.1, "structure_from_learned_potential": {"lattice_angstrom": [[12.219, 0.0, 0.0], [0.0, 12.219, 0.0], [0.0, 0.0, 32.9]], "sites_fractional": [["In", 0.962, 0.9783, 0.4478], ["In", 0.2816, 0.2965, 0.4537], ["In", 0.9785, 0.4834, 0.4716], ["In", 0.284, 0.7671, 0.4733], ["In", 0.5063, 0.008, 0.4485], ["In", 0.7478, 0.2796, 0.4676], ["In", 0.5228, 0.5013, 0.4672], ["In", 0.732, 0.7686, 0.4816], ["As", 0.1167, 0.3895, 0.4173], ["As", 0.37, 0.1374, 0.4113], ["As", 0.126, 0.8622, 0.4213], ["As", 0.377, 0.6247, 0.4221], ["As", 0.6288, 0.382, 0.413], ["As", 0.8684, 0.1448, 0.4146], ["As", 0.6276, 0.8601, 0.415], ["As", 0.8632, 0.632, 0.4296], ["In", 0.0063, 0.2539, 0.3702], ["In", 0.2419, 0.9957, 0.3721], ["In", 0.9937, 0.7432, 0.3743], ["In", 0.2512, 0.5075, 0.372], ["In", 0.5054, 0.2549, 0.3686], ["In", 0.7489, 0.0011, 0.3717], ["In", 0.4945, 0.7442, 0.3708], ["In", 0.7581, 0.5104, 0.3722], ["As", 0.125, 0.125, 0.325], ["As", 0.375, 0.375, 0.325], ["As", 0.125, 0.625, 0.325], ["As", 0.375, 0.875, 0.325], ["As", 0.625, 0.125, 0.325], ["As", 0.875, 0.375, 0.325], ["As", 0.625, 0.625, 0.325], ["As", 0.875, 0.875, 0.325], ["In", 0.0, 0.0, 0.2785], ["In", 0.25, 0.25, 0.2785], ["In", 0.0, 0.5, 0.2785], ["In", 0.25, 0.75, 0.2785], ["In", 0.5, 0.0, 0.2785], ["In", 0.75, 0.25, 0.2785], ["In", 0.5, 0.5, 0.2785], ["In", 0.75, 0.75, 0.2785], ["As", 0.125, 0.375, 0.2321], ["As", 0.375, 0.125, 0.2321], ["As", 0.125, 0.875, 0.2321], ["As", 0.375, 0.625, 0.2321], ["As", 0.625, 0.375, 0.2321], ["As", 0.875, 0.125, 0.2321], ["As", 0.625, 0.875, 0.2321], ["As", 0.875, 0.625, 0.2321], ["In", 0.0, 0.25, 0.1857], ["In", 0.25, 0.0, 0.1857], ["In", 0.0, 0.75, 0.1857], ["In", 0.25, 0.5, 0.1857], ["In", 0.5, 0.25, 0.1857], ["In", 0.75, 0.0, 0.1857], ["In", 0.5, 0.75, 0.1857], ["In", 0.75, 0.5, 0.1857], ["As", 0.125, 0.125, 0.1393], ["As", 0.375, 0.375, 0.1393], ["As", 0.125, 0.625, 0.1393], ["As", 0.375, 0.875, 0.1393], ["As", 0.625, 0.125, 0.1393], ["As", 0.875, 0.375, 0.1393], ["As", 0.625, 0.625, 0.1393], ["As", 0.875, 0.875, 0.1393], ["In", 0.0074, 0.9926, 0.0925], ["In", 0.2483, 0.2503, 0.0935], ["In", 0.0055, 0.4926, 0.0912], ["In", 0.2531, 0.7487, 0.0927], ["In", 0.5035, 0.9947, 0.0939], ["In", 0.7557, 0.2481, 0.0949], ["In", 0.5007, 0.5005, 0.0943], ["In", 0.7556, 0.747, 0.0921], ["As", 0.124, 0.3614, 0.0442], ["As", 0.3823, 0.1281, 0.0511], ["As", 0.1443, 0.8806, 0.0442], ["As", 0.3803, 0.623, 0.0464], ["As", 0.6343, 0.3801, 0.0507], ["As", 0.8861, 0.1287, 0.0502], ["As", 0.6306, 0.8754, 0.0459], ["As", 0.8831, 0.6221, 0.044], ["In", 0.0191, 0.2183, 0.9946], ["In", 0.28, 0.0137, 0.9973], ["In", 0.0349, 0.7316, 0.0045], ["In", 0.2563, 0.4877, 0.0036], ["In", 0.502, 0.2616, 0.0078], ["In", 0.7282, 0.0405, 0.0092], ["In", 0.5271, 0.7279, 0.0032], ["In", 0.7514, 0.4973, 0.0001], ["O", 0.7212, 0.8371, 0.6306], ["O", 0.0408, 0.7484, 0.9378], ["O", 0.9113, 0.3474, 0.9749], ["O", 0.2339, 0.0641, 0.5117], ["B", 0.7951, 0.6505, 0.5751], ["O", 0.2467, 0.2867, 0.5914], ["O", 0.6381, 0.1537, 0.8816], ["O", 0.1364, 0.2285, 0.6674], ["O", 0.8007, 0.1748, 0.516], ["O", 0.0727, 0.1976, 0.7494], ["O", 0.1081, 0.5311, 0.6135], ["O", 0.4984, 0.748, 0.9414], ["O", 0.2356, 0.2868, 0.5139], ["B", 0.0425, 0.2891, 0.6651], ["O", 0.2465, 0.9516, 0.9385], ["Hf", 0.8792, 0.2827, 0.5546], ["Hf", 0.6476, 0.3085, 0.9016], ["O", 0.4538, 0.3058, 0.6322], ["B", 0.0296, 0.8523, 0.9234], ["Hf", 0.1901, 0.1352, 0.7173], ["B", 0.4799, 0.1185, 0.5404], ["O", 0.3795, 0.3672, 0.9841], ["O", 0.0601, 0.8344, 0.6683], ["B", 0.8051, 0.0334, 0.7542], ["Hf", 0.7678, 0.2398, 0.7675], ["B", 0.6718, 0.7167, 0.7495], ["Hf", 0.4053, 0.8006, 0.5939], ["Hf", 0.5608, 0.7789, 0.8369], ["O", 0.9012, 0.6213, 0.5791], ["Hf", 0.1743, 0.1752, 0.5531], ["Hf", 0.1883, 0.8966, 0.7742], ["B", 0.1974, 0.6774, 0.8273], ["Hf", 0.5447, 0.0777, 0.9306], ["O", 0.4883, 0.7207, 0.788], ["O", 0.721, 0.3999, 0.7749], ["O", 0.6488, 0.6211, 0.9783], ["Hf", 0.7218, 0.0344, 0.51], ["Hf", 0.6174, 0.6305, 0.9172], ["Hf", 0.1683, 0.5893, 0.5587], ["Hf", 0.0369, 0.3866, 0.7755], ["Hf", 0.3056, 0.2793, 0.6486], ["B", 0.9297, 0.1962, 0.9001], ["O", 0.6145, 0.1454, 0.983], ["O", 0.6369, 0.8881, 0.516], ["Hf", 0.6507, 0.8464, 0.5757], ["B", 0.3794, 0.0678, 0.7852], ["B", 0.3257, 0.0141, 0.5004], ["O", 0.7801, 0.1008, 0.7221], ["O", 0.6514, 0.1935, 0.643], ["O", 0.0795, 0.8224, 0.7402], ["O", 0.1502, 0.9753, 0.7084], ["O", 0.5947, 0.5761, 0.6574], ["O", 0.179, 0.4125, 0.7467], ["O", 0.6186, 0.7736, 0.7207], ["O", 0.5382, 0.4827, 0.9185], ["O", 0.7028, 0.6084, 0.7499], ["B", 0.7078, 0.8704, 0.9129], ["O", 0.3399, 0.9291, 0.4738], ["Hf", 0.3889, 0.8675, 0.9186], ["O", 0.5228, 0.3893, 0.5596], ["Hf", 0.7796, 0.4697, 0.7234], ["Hf", 0.461, 0.8006, 0.7034], ["O", 0.4611, 0.62, 0.7089], ["B", 0.8072, 0.0482, 0.6022], ["O", 0.6367, 0.3861, 0.8517], ["O", 0.8264, 0.0424, 0.9585], ["Hf", 0.2661, 0.2286, 0.8436], ["O", 0.0963, 0.006, 0.801], ["Hf", 0.9347, 0.5274, 0.6268], ["Hf", 0.5549, 0.0778, 0.831], ["O", 0.1469, 0.1105, 0.9776], ["O", 0.1252, 0.2723, 0.819], ["O", 0.3023, 0.5091, 0.5572], ["O", 0.0358, 0.5029, 0.8173], ["O", 0.1701, 0.7507, 0.526], ["O", 0.6389, 0.1068, 0.4662], ["O", 0.1274, 0.6334, 0.8598], ["Hf", 0.3997, 0.4023, 0.9248], ["B", 0.9621, 0.7744, 0.6682], ["Hf", 0.0095, 0.1424, 0.8069], ["O", 0.6976, 0.327, 0.567], ["Hf", 0.658, 0.5098, 0.8153], ["O", 0.8335, 0.9282, 0.4836], ["B", 0.4805, 0.4538, 0.7452], ["O", 0.3927, 0.1614, 0.8101], ["Hf", 0.5697, 0.2439, 0.5962], ["B", 0.7058, 0.8859, 0.7887], ["O", 0.2815, 0.744, 0.9241], ["B", 0.5349, 0.5509, 0.6912], ["Hf", 0.7963, 0.1804, 0.6673], ["O", 0.7603, 0.9327, 0.7578], ["O", 0.0227, 0.2101, 0.5505], ["O", 0.8154, 0.0053, 0.6427], ["O", 0.4403, 0.9818, 0.9632], ["O", 0.8179, 0.8689, 0.9228], ["O", 0.3311, 0.3429, 0.8749], ["O", 0.5083, 0.4982, 0.7811], ["Hf", 0.1734, 0.6382, 0.9246], ["O", 0.2468, 0.4349, 0.6539], ["O", 0.9818, 0.9298, 0.9514], ["B", 0.837, 0.3317, 0.9463], ["O", 0.6681, 0.7855, 0.8896], ["O", 0.0711, 0.9016, 0.8909], ["B", 0.1454, 0.4566, 0.6426], ["O", 0.9113, 0.2853, 0.7928], ["O", 0.9437, 0.1504, 0.8634], ["O", 0.3658, 0.4483, 0.7419], ["O", 0.7657, 0.9859, 0.5719], ["O", 0.8402, 0.2683, 0.9101], ["O", 0.3921, 0.7356, 0.5264], ["O", 0.5052, 0.2617, 0.9291], ["O", 0.871, 0.8402, 0.6765], ["B", 0.8411, 0.5714, 0.8744], ["O", 0.7152, 0.6068, 0.6019], ["O", 0.6965, 0.7727, 0.7875], ["O", 0.6413, 0.9486, 0.9274], ["O", 0.3163, 0.9438, 0.6294], ["O", 0.4364, 0.7544, 0.6483], ["O", 0.4341, 0.0516, 0.5114], ["O", 0.1382, 0.6079, 0.9836], ["B", 0.2771, 0.3774, 0.7344], ["O", 0.2069, 0.1219, 0.8794], ["O", 0.9571, 0.6678, 0.6605], ["O", 0.2988, 0.2771, 0.7173], ["O", 0.3247, 0.774, 0.7397], ["O", 0.735, 0.3813, 0.9494], ["O", 0.0792, 0.5318, 0.5169], ["O", 0.2717, 0.5059, 0.9349], ["O", 0.8021, 0.5606, 0.8361], ["O", 0.5111, 0.9183, 0.5898], ["O", 0.1806, 0.0573, 0.5968], ["O", 0.4209, 0.9559, 0.6896], ["O", 0.6506, 0.9331, 0.821], ["O", 0.429, 0.8219, 0.8631], ["B", 0.6265, 0.3852, 0.5421], ["O", 0.7815, 0.5186, 0.6618], ["O", 0.8811, 0.367, 0.4999], ["O", 0.9444, 0.245, 0.6681], ["O", 0.3166, 0.1115, 0.6678], ["O", 0.8989, 0.3947, 0.5971], ["O", 0.2327, 0.7278, 0.5922], ["O", 0.9313, 0.4607, 0.7372], ["O", 0.4597, 0.0312, 0.881], ["O", 0.4017, 0.3893, 0.4869], ["Hf", 0.3576, 0.362, 0.5461], ["B", 0.2127, 0.7959, 0.5603], ["O", 0.5607, 0.6511, 0.4988], ["O", 0.8616, 0.0825, 0.7845], ["O", 0.6419, 0.1741, 0.7947], ["O", 0.6492, 0.4168, 0.5041], ["O", 0.5384, 0.7156, 0.5682], ["B", 0.6962, 0.5677, 0.6401], ["O", 0.9562, 0.5703, 0.8802], ["O", 0.1898, 0.7836, 0.8175], ["B", 0.0933, 0.877, 0.7042], ["O", 0.2594, 0.8995, 0.5647], ["B", 0.3541, 0.0064, 0.6634], ["O", 0.5882, 0.1166, 0.5505], ["B", 0.0341, 0.5652, 0.8502], ["B", 0.4984, 0.6975, 0.5285], ["Hf", 0.3751, 0.632, 0.7662], ["O", 0.7594, 0.7267, 0.5476], ["B", 0.2455, 0.973, 0.5984], ["O", 0.4599, 0.9938, 0.7887], ["B", 0.8701, 0.951, 0.9445], ["O", 0.004, 0.1753, 0.9298], ["O", 0.5491, 0.4497, 0.7113], ["Hf", 0.1202, 0.0445, 0.9198], ["O", 0.7739, 0.5813, 0.9073], ["O", 0.5817, 0.6215, 0.8539], ["B", 0.8, 0.8891, 0.6507], ["O", 0.0517, 0.4043, 0.659], ["O", 0.2656, 0.606, 0.8095], ["O", 0.2855, 0.0522, 0.7629], ["O", 0.836, 0.1551, 0.6014], ["O", 0.4198, 0.1939, 0.5612], ["O", 0.7627, 0.3063, 0.7088]]}, "structure_after_r2scan": {"lattice_angstrom": [[12.219, 0.0, 0.0], [0.0, 12.219, 0.0], [0.0, 0.0, 32.9]], "sites_fractional": [["In", 0.9619, 0.9762, 0.4494], ["In", 0.278, 0.2923, 0.4535], ["In", 0.9741, 0.4736, 0.4712], ["In", 0.2826, 0.7574, 0.473], ["In", 0.5016, 0.001, 0.4474], ["In", 0.7415, 0.2716, 0.4669], ["In", 0.5204, 0.4916, 0.4675], ["In", 0.7327, 0.764, 0.48], ["As", 0.1146, 0.3857, 0.4168], ["As", 0.3666, 0.1336, 0.4114], ["As", 0.1227, 0.8587, 0.422], ["As", 0.376, 0.6181, 0.422], ["As", 0.6266, 0.3781, 0.4123], ["As", 0.8678, 0.1406, 0.4154], ["As", 0.6274, 0.8561, 0.4143], ["As", 0.8629, 0.6275, 0.4298], ["In", 0.0035, 0.2504, 0.3701], ["In", 0.238, 0.9922, 0.3724], ["In", 0.9921, 0.7416, 0.3744], ["In", 0.249, 0.5048, 0.3719], ["In", 0.5017, 0.2512, 0.3688], ["In", 0.7475, 0.9994, 0.372], ["In", 0.4916, 0.7409, 0.3711], ["In", 0.7562, 0.5085, 0.3725], ["As", 0.125, 0.125, 0.325], ["As", 0.375, 0.375, 0.325], ["As", 0.125, 0.625, 0.325], ["As", 0.375, 0.875, 0.325], ["As", 0.625, 0.125, 0.325], ["As", 0.875, 0.375, 0.325], ["As", 0.625, 0.625, 0.325], ["As", 0.875, 0.875, 0.325], ["In", 0.0, 0.0, 0.2785], ["In", 0.25, 0.25, 0.2785], ["In", 0.0, 0.5, 0.2785], ["In", 0.25, 0.75, 0.2785], ["In", 0.5, 0.0, 0.2785], ["In", 0.75, 0.25, 0.2785], ["In", 0.5, 0.5, 0.2785], ["In", 0.75, 0.75, 0.2785], ["As", 0.125, 0.375, 0.2321], ["As", 0.375, 0.125, 0.2321], ["As", 0.125, 0.875, 0.2321], ["As", 0.375, 0.625, 0.2321], ["As", 0.625, 0.375, 0.2321], ["As", 0.875, 0.125, 0.2321], ["As", 0.625, 0.875, 0.2321], ["As", 0.875, 0.625, 0.2321], ["In", 0.0, 0.25, 0.1857], ["In", 0.25, 0.0, 0.1857], ["In", 0.0, 0.75, 0.1857], ["In", 0.25, 0.5, 0.1857], ["In", 0.5, 0.25, 0.1857], ["In", 0.75, 0.0, 0.1857], ["In", 0.5, 0.75, 0.1857], ["In", 0.75, 0.5, 0.1857], ["As", 0.125, 0.125, 0.1393], ["As", 0.375, 0.375, 0.1393], ["As", 0.125, 0.625, 0.1393], ["As", 0.375, 0.875, 0.1393], ["As", 0.625, 0.125, 0.1393], ["As", 0.875, 0.375, 0.1393], ["As", 0.625, 0.625, 0.1393], ["As", 0.875, 0.875, 0.1393], ["In", 0.0073, 0.9926, 0.0923], ["In", 0.2489, 0.2497, 0.0931], ["In", 0.0037, 0.4935, 0.0914], ["In", 0.2526, 0.7492, 0.0924], ["In", 0.5035, 0.9943, 0.0934], ["In", 0.7548, 0.2487, 0.0945], ["In", 0.5002, 0.5007, 0.0938], ["In", 0.7547, 0.7468, 0.0922], ["As", 0.1218, 0.3616, 0.0444], ["As", 0.3802, 0.1252, 0.05], ["As", 0.1411, 0.8781, 0.0433], ["As", 0.3811, 0.6251, 0.0458], ["As", 0.6291, 0.3759, 0.0498], ["As", 0.8887, 0.1313, 0.0496], ["As", 0.6305, 0.8727, 0.0453], ["As", 0.8792, 0.6199, 0.0435], ["In", 0.0208, 0.2194, 0.9936], ["In", 0.2776, 0.0079, 0.9967], ["In", 0.0322, 0.7265, 0.0043], ["In", 0.255, 0.4893, 0.0049], ["In", 0.4991, 0.2567, 0.0056], ["In", 0.7314, 0.0383, 0.0109], ["In", 0.5257, 0.7296, 0.0007], ["In", 0.7472, 0.4938, 0.0004], ["O", 0.721, 0.8245, 0.6303], ["O", 0.0327, 0.7393, 0.9376], ["O", 0.9118, 0.347, 0.9729], ["O", 0.228, 0.0555, 0.5093], ["B", 0.8131, 0.6473, 0.5736], ["O", 0.2368, 0.2753, 0.5907], ["O", 0.6255, 0.1473, 0.8829], ["O", 0.1247, 0.2175, 0.6677], ["O", 0.7926, 0.1666, 0.5159], ["O", 0.0654, 0.1879, 0.7499], ["O", 0.0994, 0.5236, 0.6152], ["O", 0.4916, 0.7373, 0.9387], ["O", 0.231, 0.2785, 0.5134], ["B", 0.031, 0.279, 0.6651], ["O", 0.2434, 0.9485, 0.9373], ["Hf", 0.8728, 0.2727, 0.5538], ["Hf", 0.6368, 0.3015, 0.9048], ["O", 0.442, 0.294, 0.6312], ["B", 0.0188, 0.8432, 0.9236], ["Hf", 0.1804, 0.1238, 0.7173], ["B", 0.4724, 0.1088, 0.54], ["O", 0.37, 0.3647, 0.9853], ["O", 0.0539, 0.8179, 0.6697], ["B", 0.7992, 0.0213, 0.7552], ["Hf", 0.7602, 0.2266, 0.769], ["B", 0.6652, 0.707, 0.7481], ["Hf", 0.4024, 0.7883, 0.5926], ["Hf", 0.5525, 0.7621, 0.8352], ["O", 0.9205, 0.6216, 0.5756], ["Hf", 0.1672, 0.1654, 0.5513], ["Hf", 0.1785, 0.8888, 0.7752], ["B", 0.1911, 0.6659, 0.826], ["Hf", 0.5423, 0.0656, 0.932], ["O", 0.4786, 0.701, 0.787], ["O", 0.7127, 0.3863, 0.776], ["O", 0.6437, 0.6153, 0.9773], ["Hf", 0.7148, 0.0266, 0.5099], ["Hf", 0.6104, 0.6167, 0.9165], ["Hf", 0.1552, 0.5803, 0.5595], ["Hf", 0.0324, 0.3734, 0.7749], ["Hf", 0.2942, 0.266, 0.6477], ["B", 0.9193, 0.1868, 0.9012], ["O", 0.6127, 0.1345, 0.9833], ["O", 0.6348, 0.8767, 0.5159], ["Hf", 0.6494, 0.8349, 0.5754], ["B", 0.3718, 0.0573, 0.7856], ["B", 0.3204, 0.0051, 0.4989], ["O", 0.7733, 0.0872, 0.7229], ["O", 0.6412, 0.1824, 0.6433], ["O", 0.071, 0.8109, 0.7416], ["O", 0.1421, 0.9622, 0.7092], ["O", 0.5987, 0.5703, 0.6543], ["O", 0.1763, 0.4022, 0.7468], ["O", 0.6118, 0.7674, 0.7202], ["O", 0.5354, 0.4641, 0.9192], ["O", 0.6983, 0.6001, 0.7463], ["B", 0.7001, 0.8548, 0.9086], ["O", 0.3363, 0.9202, 0.4723], ["Hf", 0.3847, 0.8628, 0.9164], ["O", 0.5161, 0.38, 0.5602], ["Hf", 0.7738, 0.4566, 0.7252], ["Hf", 0.4545, 0.7888, 0.7019], ["O", 0.4632, 0.6095, 0.7064], ["B", 0.7977, 0.0411, 0.6025], ["O", 0.6272, 0.37, 0.8527], ["O", 0.8091, 0.0292, 0.9558], ["Hf", 0.2579, 0.2163, 0.8438], ["O", 0.0839, 0.9948, 0.8007], ["Hf", 0.9228, 0.5213, 0.6254], ["Hf", 0.5457, 0.0651, 0.8327], ["O", 0.1456, 0.1076, 0.9765], ["O", 0.1184, 0.2627, 0.819], ["O", 0.2895, 0.5, 0.5583], ["O", 0.0303, 0.4908, 0.8162], ["O", 0.168, 0.7378, 0.5247], ["O", 0.6332, 0.0998, 0.466], ["O", 0.12, 0.6228, 0.8583], ["Hf", 0.3901, 0.3941, 0.9262], ["B", 0.9519, 0.7656, 0.6694], ["Hf", 0.0014, 0.1332, 0.8088], ["O", 0.6908, 0.3175, 0.5683], ["Hf", 0.6437, 0.4919, 0.8166], ["O", 0.8299, 0.9227, 0.4833], ["B", 0.4773, 0.4421, 0.7406], ["O", 0.3855, 0.1505, 0.8106], ["Hf", 0.5611, 0.2336, 0.5963], ["B", 0.697, 0.8736, 0.7893], ["O", 0.2735, 0.7414, 0.9185], ["B", 0.5374, 0.5427, 0.6882], ["Hf", 0.7851, 0.1696, 0.6685], ["O", 0.7551, 0.9207, 0.7596], ["O", 0.015, 0.1978, 0.5486], ["O", 0.8042, 0.998, 0.6429], ["O", 0.4395, 0.9653, 0.964], ["O", 0.8089, 0.8564, 0.9201], ["O", 0.3217, 0.3232, 0.8784], ["O", 0.5024, 0.4805, 0.7777], ["Hf", 0.1685, 0.6337, 0.9231], ["O", 0.2347, 0.4208, 0.6547], ["O", 0.9683, 0.9191, 0.9515], ["B", 0.8324, 0.3259, 0.9467], ["O", 0.6647, 0.7654, 0.8866], ["O", 0.0609, 0.8936, 0.8914], ["B", 0.1338, 0.446, 0.6433], ["O", 0.905, 0.2741, 0.7932], ["O", 0.9319, 0.1408, 0.8644], ["O", 0.3626, 0.4367, 0.7355], ["O", 0.7592, 0.9779, 0.5719], ["O", 0.8317, 0.2597, 0.9111], ["O", 0.3936, 0.7266, 0.5258], ["O", 0.4966, 0.2509, 0.9338], ["O", 0.8671, 0.84, 0.6779], ["B", 0.8312, 0.5581, 0.8723], ["O", 0.7486, 0.5904, 0.6048], ["O", 0.6868, 0.76, 0.7869], ["O", 0.6294, 0.9332, 0.9197], ["O", 0.3119, 0.9328, 0.6269], ["O", 0.4318, 0.7421, 0.6467], ["O", 0.4282, 0.0421, 0.5108], ["O", 0.14, 0.6077, 0.9831], ["B", 0.2718, 0.3651, 0.7327], ["O", 0.1894, 0.1075, 0.8759], ["O", 0.9376, 0.6605, 0.6608], ["O", 0.2906, 0.2627, 0.717], ["O", 0.3187, 0.7549, 0.7364], ["O", 0.7295, 0.372, 0.9517], ["O", 0.0768, 0.5154, 0.5166], ["O", 0.2696, 0.5048, 0.9329], ["O", 0.7893, 0.5477, 0.8343], ["O", 0.5093, 0.9054, 0.5895], ["O", 0.1753, 0.0449, 0.594], ["O", 0.4109, 0.9438, 0.6883], ["O", 0.6404, 0.9199, 0.8212], ["O", 0.4273, 0.8215, 0.8605], ["B", 0.6201, 0.3742, 0.5428], ["O", 0.7767, 0.4929, 0.6634], ["O", 0.8754, 0.3573, 0.4991], ["O", 0.9329, 0.2339, 0.6678], ["O", 0.3043, 0.0981, 0.6666], ["O", 0.8966, 0.3917, 0.5932], ["O", 0.229, 0.7197, 0.5915], ["O", 0.9264, 0.4469, 0.7371], ["O", 0.4457, 0.0279, 0.8834], ["O", 0.3958, 0.3845, 0.4878], ["Hf", 0.3498, 0.3552, 0.5468], ["B", 0.2105, 0.7846, 0.5587], ["O", 0.5614, 0.6409, 0.4985], ["O", 0.857, 0.0712, 0.785], ["O", 0.6354, 0.1587, 0.7964], ["O", 0.6427, 0.4034, 0.5047], ["O", 0.5391, 0.7019, 0.5683], ["B", 0.7027, 0.5533, 0.6408], ["O", 0.946, 0.5621, 0.8775], ["O", 0.1865, 0.7731, 0.8172], ["B", 0.086, 0.8631, 0.7053], ["O", 0.2565, 0.889, 0.5619], ["B", 0.3445, 0.994, 0.6619], ["O", 0.581, 0.1071, 0.5501], ["B", 0.0265, 0.5547, 0.8487], ["B", 0.4991, 0.6863, 0.5282], ["Hf", 0.3657, 0.6156, 0.7632], ["O", 0.7634, 0.718, 0.5481], ["B", 0.2418, 0.9616, 0.5957], ["O", 0.4519, 0.9831, 0.7886], ["B", 0.8571, 0.9391, 0.9428], ["O", 0.9951, 0.1654, 0.9304], ["O", 0.5497, 0.4404, 0.7075], ["Hf", 0.1122, 0.0352, 0.92], ["O", 0.7653, 0.5638, 0.9058], ["O", 0.5658, 0.6041, 0.854], ["B", 0.7943, 0.8819, 0.6512], ["O", 0.0389, 0.3936, 0.6587], ["O", 0.2577, 0.5939, 0.8074], ["O", 0.2767, 0.0429, 0.7636], ["O", 0.827, 0.1477, 0.6015], ["O", 0.4116, 0.1837, 0.5608], ["O", 0.7539, 0.2921, 0.7106]]}, "definitions": "The barrier for holes is the channel's valence edge less the insulator's, and that for electrons is the insulator's conduction edge less the channel's. By our own rule, the glass's valence edge passes over one filled level for every 20 anions, which in oxides usually puts it 0.2 to 0.7 eV under the highest, and with nitrogen can put it further. Its conduction edge passes over up to as many empty levels that are spread over fewer than ten atoms.", "run_times": ["r²SCAN and HSE06 on the channel's crystal in our DFT code (8 atoms): 52 s on 16 vCPUs (AMD EPYC).", "melt, quench and vibrations of the glass with PET-MAD, 6 runs (110 atoms): 899 to 1,088 s each on 4 vCPUs (Intel Xeon).", "r²SCAN relaxation of the glass in our DFT code, 6 runs (110 atoms): 247 to 1,365 s each on 16 vCPUs (AMD EPYC, Intel Xeon).", "levels of the glass in our DFT code, once with HSE06 and twice with dielectric-dependent PBE0, 6 runs (110 atoms): 320 to 625 s each on 16 vCPUs (AMD EPYC, Intel Xeon).", "melt and quench of the insulator on the channel with PET-MAD, 10 runs (265 atoms): 1,028 to 1,504 s each on 16 vCPUs (AMD EPYC).", "r²SCAN relaxation of the stack in our DFT code, 10 runs (265 atoms): 371 to 854 s each on 16 vCPUs (AMD EPYC, Intel Xeon)."]}